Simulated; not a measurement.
{"material": "amorphous Si₇₈Zr₂₂ oxynitride with 35% N", "nominal_atomic_percent": {"N": 22.05, "O": 40.94, "Si": 28.87, "Zr": 8.14}, "how_its_cells_were_made": "The learned potential PET-MAD-S 1.6 cooled 6 melts of about 100 atoms (starting temperature 3900 to 4400 K) at 85 to 97 K/ps, with its pressure corrected to DFT's, to 45% of their starting temperature, and then to 300 K in a few ps. VASP, in r²SCAN+rVV10 without spin, then relaxed each glass's atoms and volume at 0 K. Springs kept the hot anions from pairing. So fast a quench leaves more disorder than a real glass has, and the composition may really crystallise or unmix.", "cell": "Number 5 of 6. One cell's values scatter about the glass's.", "atoms_in_the_cell": {"N": 22, "O": 41, "Si": 28, "Zr": 9}, "structure": {"method": "A learned potential's quench, last relaxed in r²SCAN+rVV10 by our DFT code.", "cubic_cell_side_angstrom": 10.676, "positions_angstrom": {"N": [[2.1, 10.46, 8.42], [6.34, 3.35, 7.55], [8.89, 8.5, 3.41], [3.8, 8.46, 7.04], [9.81, 2.79, 2.52], [6.17, 7.51, 3.33], [2.8, 8.05, 9.57], [0.32, 7.21, 4.74], [6.32, 4.83, 4.01], [8.64, 0.7, 4.2], [5.99, 1.06, 4.8], [10.59, 5.37, 6.7], [8.11, 6.5, 5.23], [9.13, 5.65, 2.8], [8.52, 3.53, 4.96], [9.74, 9.3, 0.25], [6.14, 4.66, 1.37], [0.56, 7.62, 2.06], [7.56, 0.84, 6.9], [3.77, 8.2, 1.61], [8.17, 5.08, 7.65], [4.57, 9.35, 4.26]], "O": [[7.29, 2.61, 2.71], [5.66, 6.29, 7.75], [7.44, 10.11, 9.42], [10.67, 10.29, 2.65], [10.41, 2.82, 7.81], [9.78, 10.25, 8.27], [4.7, 2.88, 2.71], [7.93, 0.49, 0.98], [5.41, 10.4, 2.27], [3.41, 0.89, 3.54], [0.15, 2.13, 10.61], [4.86, 0.99, 8.75], [3.09, 6.08, 7.93], [2.41, 2.3, 1.57], [1.05, 8.32, 7.27], [4.69, 6.53, 5.49], [3.84, 0.32, 6.24], [3.89, 5.88, 3.12], [3.85, 10.45, 10.55], [6.42, 4.9, 9.7], [8.88, 4.26, 0.18], [8.71, 1.69, 9.11], [1.41, 4.55, 8.98], [2.38, 5.42, 5.42], [8.42, 7.11, 10.08], [2.13, 9.21, 5.09], [6.69, 9.02, 0.73], [6.43, 2.32, 0.05], [0.99, 4.73, 1.65], [0.34, 4.62, 4.16], [4.25, 3.35, 5.9], [4.11, 3.56, 10.41], [10.33, 9.75, 5.33], [2.36, 1.97, 9.39], [1.78, 3.32, 6.64], [2.43, 3.24, 4.03], [7.27, 9.26, 5.32], [1.64, 9.73, 0.72], [0.63, 6.79, 9.45], [9.08, 7.7, 7.34], [2.73, 5.72, 0.1]], "Si": [[7.37, 0.23, 5.31], [0.28, 9.21, 1.44], [7.55, 7.96, 4.37], [6.07, 3.72, 2.75], [6.53, 4.95, 8.05], [2.46, 8.85, 8.08], [8.63, 2.36, 3.68], [2.79, 3.82, 5.49], [3.31, 0.67, 9.16], [10.44, 4.34, 2.67], [5.24, 6.17, 4.02], [0.78, 5.68, 5.27], [0.72, 4.12, 7.58], [3.19, 2.35, 2.95], [0.76, 8.61, 5.65], [8.99, 6.22, 6.75], [5.65, 3.81, 0.0], [4.29, 6.82, 7.05], [3.04, 9.02, 0.29], [5.01, 8.73, 2.71], [8.3, 0.31, 8.32], [8.13, 9.65, 0.35], [3.64, 9.5, 5.66], [4.88, 0.28, 3.81], [8.0, 5.06, 4.3], [10.05, 7.22, 3.23], [9.64, 10.04, 3.87], [2.21, 6.35, 9.32]], "Zr": [[5.23, 1.79, 6.69], [8.89, 2.35, 0.61], [8.33, 3.08, 7.07], [7.84, 5.77, 0.7], [5.9, 0.36, 0.14], [2.11, 3.55, 0.09], [2.44, 6.5, 1.94], [0.38, 1.16, 8.91], [9.9, 8.05, 9.1]]}}, "density": {"method": "The volume that VASP's r²SCAN+rVV10 gave after the learned potential's quench.", "known_error": "It was 4% from the measured density (root mean square) in 45 oxide glasses and dense films.", "g_per_cm3": 3.51}, "thermal_conductivity": {"method": "Calculated by the harmonic theory of Allen and Feldman, in r²SCAN+rVV10 without spin, by our plane-wave PAW DFT code. That relaxed the cell's atoms again at its volume, to 0.003 eV/Å, and found its force constants by perturbation theory, at 500 eV and Γ. They were interpolated to 4×4×4 wavevectors, with the long-ranged forces of the Born charges. A mode's diffusivity sums its couplings to the others by the heat flux, and we gave that sum's delta function a Gaussian's standard deviation of 1.5 meV, which is four spacings of the lower half of the modes. The modes have Bose–Einstein statistics, and the structure is frozen at every temperature. Anharmonicity, the long free paths of sound waves, any electrons' heat and a film's interfaces are left out.", "known_error": "It usually reads low, and it failed its check on films. For about 55 bulk oxide glasses at room temperature, it gave a median 0.8 of the measured value, and 0.65 to 1.1 for eight in ten. About a quarter of those were measured as diffusivities, which we multiplied by our own heat capacities. For 19 oxide and nitride films the median was 0.8 too, but that range was 0.5 to 1.6, and it predicted the changes between one laboratory's films no better than assuming none. In–Zn and In–Ga–Zn oxides read 0.45 to 0.75, and no oxide of Hf or Zr could be checked. Other temperatures are nearly unchecked, and the cold values can be much lower still, as Si₃N₄'s was at 100 K.", "at_300_k_w_per_m_k": 0.888, "along_x_y_and_z_at_300_k_w_per_m_k": [0.889, 0.88, 0.897], "by_temperature_w_per_m_k": {"100 K": 0.387, "150 K": 0.571, "200 K": 0.707, "250 K": 0.81, "300 K": 0.888, "400 K": 0.997, "500 K": 1.06, "600 K": 1.11}}, "dielectric_response": {"method": "Perturbation theory in r²SCAN+rVV10 by our DFT code, on a shifted 2×2×2 mesh, with the ions' part from the harmonic modes at Γ. One soft mode can dominate that part in a cell.", "known_error": "These weren't themselves checked against measurements. In 356 oxide cells both constants were a median 2% above those of a method in VASP, whose static constant erred by about 25% against measured oxides. That one was 1.6 to 1.8 times too high for five of nine films with much La or Zr, and only 0.4 to 0.6 of the four highest measured constants, those of Nb₂O₅, SrTa₂O₆, LaLuO₃ and a bismuth borate.", "electronic_dielectric_constant": 3.6, "static_dielectric_constant": 10.4, "mean_born_charges_e": {"N": -2.39, "O": -2.06, "Si": 3.37, "Zr": 4.75}}, "run_times": ["r²SCAN+rVV10 relaxation, perturbation theory with a field and Allen–Feldman sums in our DFT code (100 atoms): 332 s on 16 vCPUs (AMD EPYC)."]}